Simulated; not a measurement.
{"formula": "RbEuMo2O8", "space_group": "P4/nnc", "property": "magnetic ordering temperature, exchange couplings and magnons", "method": {"name": "r²SCAN+U (U = 5.4 eV on Eu) linear response, with a classical Monte Carlo", "program": "The DFT code and UppASD 6.0.2", "known_error": "Our tests had too few crystals with such spins to give its error."}, "notes": ["These values belong to the calculated collinear order, which may well not be the real one, and another order would have others.", "The spins are turned slightly, with all the electrons free to relax, and the energy is mapped on E = −Σ J e·e over pairs of unit vectors, so a positive J favours parallel spins.", "The response is on a k-mesh of 75 points, with 252 empty bands and a smearing of 0.05 eV.", "The remaining notes are on the crystal's structure and ground state.", "r²SCAN puts Eu's filled 4f levels too high, which narrows the gap of a compound of divalent Eu or closes it, and its volume can be 5% too small. It also binds trivalent Eu too weakly, by about 0.6 eV for each Eu atom beyond its usual error, in our test against measurement.", "Beside the open 4f shell of trivalent Ce, Eu or Yb, the gap in r²SCAN usually opens at the 4f levels, and was 4 to 8 times too narrow in our tests on five oxides.", "r²SCAN can choose the wrong magnetic order, or give one to a crystal that really has none."], "caution": "Some of these results are doubtful; see the notes after them.", "structure": {"origin_choice": 2, "cell": {"a": 6.302, "c": 9.475}, "sites": [["Rb", "2a", 0.25, 0.25, 0.25], ["Eu", "2b", 0.25, 0.25, 0.75], ["Mo", "4d", 0.25, 0.75, 0], ["O", "16k", 0.0527, 0.6405, 0.111]], "relaxed_in": "r²SCAN", "starting_structure": "a guess, made by putting other elements into another crystal's structure, and relaxing or resizing it with learned potentials"}, "values": {"curie_temperature_K": null}, "ground_state": {"method": "r²SCAN", "program": "dft", "energy_above_hull_meV_per_atom": 0, "magnetic_order": "ferromagnetic", "kind_of_order_is_decided_in_this_method": false}, "notes_on_the_results": {"notes": ["In this calculation it is an insulator. Its spins are Eu 6.00 μB, with what they induce around them.", "No coupling reaches 0.01 meV, so its spins are as good as free, and there are no values.", "In our tests this response put near neighbours' couplings up to about 4 meV too far in favour of the order that it started from. With couplings as weak as these, that can decide whether the order is stable, and raise its temperature and its magnons' energies and speeds.", "The remaining notes are on the crystal's structure and ground state.", "Its Eu has a moment of about 6 μB, which marks it as trivalent, or nearly so. The real trivalent ion has no moment in its ground state, since its orbital moment, which is left out here, cancels its spin. r²SCAN also puts its one empty majority-spin 4f level at or just above the Fermi level, which closes any real gap or makes it far too narrow.", "The magnetic order is undecided, since the lowest states are too close to rank with confidence."]}, "run_times": {"this_property": ["r²SCAN+U single point (24 atoms, 36 k-points, spin-polarised, light settings): 26 s on 4 vCPUs (Intel Xeon).", "r²SCAN+U single point with exchange couplings (24 atoms, 75 k-points, spin-polarised): 1.8 min on 16 vCPUs (AMD EPYC).", "Together these used 30 vCPU-minutes."]}}